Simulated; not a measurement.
{"formula": "Bi2MoO6", "space_group": "Pca2_1", "property": "surface energy and band edges", "of": {"face": "(0 1 1)", "terminations": ["O, with Bi2O2 at 0.31 Å, O at 0.63 Å and O at 1.21 Å beneath it as cut", "O, with O at 0.10 Å and 2 Bi at 0.30 Å beneath it as cut"]}, "method": {"name": "r²SCAN on a slab", "program": "dft"}, "notes": ["The cut breaks 12.6 Bi–O (2.18 to 2.59 Å) and 4.2 Mo–O (2.28 to 2.29 Å) bonds per nm², for the two new faces together.", "The slab's two sides differ, so its energy and stress are their means, and any pair of numbers is in the order of the terminations.", "The slab is bare and stoichiometric. A learned potential (PET-OMat) chose its cut.", "The values leave out spin–orbit coupling."], "caution": "Some of these results are doubtful; see the notes after them.", "structure": {"cell": {"a": 5.54, "b": 16.318, "c": 5.551}, "sites": [["Bi", "4a", 0.0256, 0.0772, 0.0126], ["Bi", "4a", 0.0234, 0.5771, 0.5], ["Mo", "4a", 0.0073, 0.7496, 0.9806], ["O", "4a", 0.0723, 0.6431, 0.8836], ["O", "4a", 0.0816, 0.1445, 0.4004], ["O", "4a", 0.1973, 0.272, 0.7145], ["O", "4a", 0.2228, 0.7713, 0.6375], ["O", "4a", 0.2352, -0.0003, 0.7257], ["O", "4a", 0.2356, 0.4997, 0.211]], "relaxed_in": "r²SCAN", "starting_structure": "a measured one from the Crystallography Open Database", "slab": {"atoms": 108, "thickness_A": 15.8, "surface_cell": {"a": 5.54, "b": 17.24, "gamma": 90.0}}}, "values": {"mean_surface_energy_J_per_m2": null, "ionisation_energy_eV": null, "electron_affinity_eV": null}, "ground_state": {"method": "r²SCAN", "program": "dft", "energy_above_hull_meV_per_atom": 0, "magnetic_order": "none"}, "notes_on_the_results": {"notes": ["As cut, the slab has an electric field inside, from a polar cut or from charge that passes between its sides, and it wasn't relaxed. Another termination of this face needn't have one. Such a field tilts a slab's levels, and makes its energy depend on its thickness. So its figures are unreliable, and none is given as a value.", "The remaining notes are on the crystal's structure and ground state.", "Only estimates put some other structures of this formula higher, so one may still be lower. They rest partly on a stored DFT result in the DFT code's r²SCAN+rVV10, shifted by a fit to the scale of the DFT code's r²SCAN, and partly on a structure that a learned potential relaxed, and DFT didn't.", "Without spin–orbit coupling, a wide gap in r²SCAN of an oxide of Bi is typically within about 10% of the measured edge of absorption."], "on_the_method": {"known_error": "None applies, since it gives no value."}}, "run_times": {"this_property": ["The learned potential PET-OMat, first guess at the structure, which DFT may not use (36 atoms): 16 s on 4 vCPUs (AMD EPYC).", "The learned potential PET-OMat, screening and relaxations of candidate slabs, 6 runs: from 2.6 min (at most 128 atoms, 1 face) to 15 min (at most 128 atoms, 12 faces) on 16 vCPUs (AMD EPYC), summing to 35 min.", "r²SCAN relaxation in a fixed cell, 6 runs (3 k-points, cell with vacuum): from 46 s (72 atoms, 9 steps) to 1.8 min (108 atoms, 9 steps) on 16 vCPUs, summing to 7.7 min.", "r²SCAN single point, 15 runs: from 22 s (72 atoms, 3 k-points, cell with vacuum) to 16 min (180 atoms, 28 k-points, cell with vacuum) on 16 vCPUs, summing to 42 min.", "r²SCAN single point, 4 runs (36 atoms): from 40 s (40 k-points) to 1.7 min (42 k-points) on 4 vCPUs, summing to 5.2 min.", "r²SCAN single point with band energies, 3 runs (108 atoms, 8 k-points, cell with vacuum): from 3.1 min (bands at 22 k-points) to 3.2 min (bands at 18 k-points) on 16 vCPUs (AMD EPYC), summing to 9.5 min.", "r²SCAN single point with band energies (36 atoms, 18 k-points, bands at 1 k-point): 19 s on 4 vCPUs (AMD EPYC).", "HSE06 single point with band energies (36 atoms, 18 k-points, bands at 2 k-points): 87 s on 16 vCPUs (AMD EPYC).", "HSE06 single point (72 atoms, 3 k-points, cell with vacuum): 10 min on 32 vCPUs (AMD EPYC).", "HSE06 single point, 2 runs (72 atoms, 3 k-points, cell with vacuum): 25 to 29 min each on 16 vCPUs (AMD EPYC).", "Together these used 46 vCPU-hours.", "These runs were for 5 cuts of its faces together."]}}